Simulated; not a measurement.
{"formula": "Sr3CrTa2O9", "space_group": "P-3m1", "property": "electric field gradients and quadrupole couplings", "method": {"name": "r²SCAN+U (U = 1 eV on Cr)", "program": "dft", "known_error": "In our tests on 74 crystals, none a known magnet or with a U, 83 quadrupole couplings lay typically 10% from the measured ones, but small ones can be far off, and in four salts with nearly degenerate d orbitals Fe's Mössbauer splittings were mostly 1.6 to 3 times too large."}, "notes": ["The gradients are for atoms at rest. Vzz is the tensor's principal value of largest size. A coupling is the size of eQVzz/h, for the isotope's tabulated quadrupole moment Q (Stone, IAEA, INDC(NDS)-0833, 2021). A site's number counts its element's sites in the structure's order.", "Spin–orbit coupling is left out, which can move the gradients at and beside Ta. In our tests it moved some heavy elements' by next to nothing, and Bi's in Bi₂Se₃ by over half.", "The gradients are those of the magnetic state, whose order, uneven filling of the orbitals or slight distortion can give a site a gradient or an asymmetry that the structure's symmetry forbids. Where it makes a site's atoms differ, the largest is given. An NQR line leaves out the hyperfine field of that order, which would split it.", "The remaining notes are on the crystal's structure and ground state.", "r²SCAN+U can choose the wrong magnetic order, or give one to a crystal that really has none."], "caution": "Some of these results are doubtful; see the notes after them.", "structure": {"cell": {"a": 5.618, "c": 6.896}, "sites": [["Sr", "1a", 0, 0, 0], ["Sr", "2d", "1/3", "2/3", 0.3406], ["Cr", "1b", 0, 0, 0.5], ["Ta", "2d", "1/3", "2/3", 0.8246], ["O", "3e", 0.5, 0, 0], ["O", "6i", 0.1659, 0.8341, 0.6661]], "relaxed_in": "r²SCAN+U (U = 1 eV on Cr)", "starting_structure": "a calculated one from the Alexandria database"}, "values": {"sites": {"Sr1": {"Vzz_1e21_V_per_m2": -1.09, "asymmetry": 0.0, "isotope": "87Sr", "quadrupole_coupling_size_MHz": 8.02, "highest_NQR_line_MHz": 1.34}, "Sr2": {"Vzz_1e21_V_per_m2": 0.67, "asymmetry": 0.0, "isotope": "87Sr", "quadrupole_coupling_size_MHz": 4.96, "highest_NQR_line_MHz": 0.827}, "Cr": {"Vzz_1e21_V_per_m2": 0.05, "asymmetry": 0.0, "isotope": "53Cr", "quadrupole_coupling_size_MHz": 0.198, "highest_NQR_line_MHz": 0.099}, "Ta": {"Vzz_1e21_V_per_m2": null}, "O1": {"Vzz_1e21_V_per_m2": 1.01, "asymmetry": 0.14, "Vzz_axis": "towards a neighbouring Ta", "isotope": "17O", "quadrupole_coupling_size_MHz": 0.624, "highest_NQR_line_MHz": 0.186}, "O2": {"Vzz_1e21_V_per_m2": 2.06, "asymmetry": 0.03, "Vzz_axis": "along its bonds to Cr and Ta", "isotope": "17O", "quadrupole_coupling_size_MHz": 1.28, "highest_NQR_line_MHz": 0.383}}}, "ground_state": {"method": "r²SCAN+U", "program": "dft", "energy_above_hull_meV_per_atom": 46, "magnetic_order": "ferromagnetic"}, "notes_on_the_results": {"notes": ["In 10²¹ V/m², Vzz comes out as +0.15 (asymmetry 0.00) at Ta. That isn't given as a value, since it changes much with the k-points.", "By Löwdin's projections, O1's p orbital along the axis of Vzz holds 1.63 electrons, and the two across it 1.68 each on average; O2's p orbital along the axis of Vzz holds 1.62 electrons, and the two across it 1.69 each on average. These counts move charge from anions to cations, so they compare only between sites with like neighbours, and to about 0.03 electron. In our tests an imbalance of under 0.2 electron followed the gradient poorly.", "At Sr1, Sr2 and Cr, a coarser mesh of k-points may change the gradient by up to a quarter, or by 0.04 × 10²¹ V/m² where it is small.", "The remaining notes are on the crystal's structure and ground state.", "The lowest calculated mixture of competing phases rests on the fitted energy of Cr, with which that metal's compounds are usually off by 0.1 eV for each of its atoms, and seldom by over 0.3. Alloys and other metal-rich compounds of Cr are left out in r²SCAN+U, and one of them might lower the mixture.", "The Cr ions lie on a symmetry axis and, by a rough count from the net moment, may have their d level partly filled. Uniform strains that split it led to no clearly lower state, but no run started from a Jahn–Teller distortion that alternates from ion to ion. So r²SCAN+U could have missed a gap that needs such a distortion, or an order of the orbitals or charges.", "The electrons with a U may settle in several states, and this is the lowest that a search found in this cell.", "The ground state's Fermi level lies about 0.9 eV above a gap of about 1.9 eV, with 1 electron between them for every 15 atoms.", "The crystal comes out as a metal with its U, which suits insulators: a U favours moments, and an order of charges or orbitals that would open a gap can be missed."]}, "run_times": {"this_property": ["r²SCAN+U single point with electric field gradients, 2 runs (15 atoms, spin-polarised): 17 s (525 k-points) and 34 s (1,152 k-points) on 16 vCPUs (AMD EPYC).", "r²SCAN+U single point (15 atoms, 525 k-points, spin-polarised): 23 s on 16 vCPUs (AMD EPYC).", "Together these used 20 vCPU-minutes."]}}